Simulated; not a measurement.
{"formula": "LiTl3Se2", "space_group": "C2/m", "property": "Bader charges", "method": {"name": "r²SCAN+rVV10, with Bader's analysis of the density", "program": "our DFT code", "known_error": "In our tests on over 100 crystals, our DFT code's and VASP's mean charges of an element differed by 0.01 e in the median, and by about 0.3 e at most, in perchlorates, where our DFT code's match a calculation with all the electrons."}, "notes": ["A Bader charge is not an oxidation state: in a salt it's usually smaller, and in an alloy it also counts how the atoms share the space.", "Our own script averages the atoms' charges, and gives any maximum of the density on a bond between two like atoms of a non-metal or metalloid to those atoms.", "The values leave out spin–orbit coupling.", "The remaining notes are on the crystal's structure and ground state.", "Without spin–orbit coupling, a narrow gap in r²SCAN+rVV10 of a compound of Sb, Te, Hg or Tl can be too wide as well as too narrow.", "With spin–orbit coupling a gap in r²SCAN+rVV10 is usually too narrow, so it needn't be nearer the real one than the gap without."], "values": {"mean_charges_e": {"Li": 0.88, "Tl": 0.43, "Se": -1.09}, "mean_basin_volumes_Å3": {"Li": 3.9, "Tl": 33.0, "Se": 35.6}}, "structure": {"cell": {"a": 17.014, "b": 4.17, "c": 11.747, "beta": 123.32}, "sites": [["Li", "4i", 0.0741, 0, 0.1531], ["Tl", "4i", 0.1441, 0, 0.5022], ["Tl", "4i", 0.2599, 0, 0.8549], ["Tl", "4i", 0.4446, 0, 0.2578], ["Se", "4i", 0.1054, 0, 0.9582], ["Se", "4i", 0.3562, 0, 0.6867]], "relaxed_in": "r²SCAN+rVV10", "starting_structure": "a calculated one from the Alexandria database"}, "ground_state": {"method": "r²SCAN+rVV10", "program": "our DFT code", "energy_above_hull_meV_per_atom": 35, "magnetic_order": "none"}, "run_times": {"this_property": ["Our DFT code, r²SCAN+rVV10 single point with Bader charges (12 atoms, 120 k-points): 19 s on 16 vCPUs (Intel Xeon)."]}}